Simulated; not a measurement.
{"formula": "MoO2(TeO3)", "space_group": "P2_1/c", "property": "Bader charges", "method": {"name": "r²SCAN+rVV10, with Bader's analysis of the density", "program": "our DFT code", "known_error": "In our tests on over 100 crystals, our DFT code's and VASP's mean charges of an element differed by 0.01 e in the median, and by about 0.3 e at most, in perchlorates, where our DFT code's match a calculation with all the electrons."}, "notes": ["Sites are numbered by element in the order of the structure's list, and are given only where an element's atoms differ by 0.05 e or more.", "A Bader charge is not an oxidation state: in a salt it's usually smaller, and in an alloy it also counts how the atoms share the space.", "Our own script averages the atoms' charges, and gives any maximum of the density on a bond between two like atoms of a non-metal or metalloid to those atoms.", "The values leave out spin–orbit coupling.", "The remaining notes are on the crystal's structure and ground state.", "In a wide-gap oxide of Ti, V, Nb, Ta, Mo or W, the gap in r²SCAN+rVV10 is typically 0 to 15% below the measured edge of absorption, by our tests."], "values": {"mean_charges_e": {"Mo": 2.8, "Te": 2.54, "O": -1.07}, "charges_of_unlike_sites_e": {"O1": -0.92, "O2": -1.25, "O3": -0.84, "O4": -1.13, "O5": -1.2}, "mean_basin_volumes_Å3": {"Mo": 9.1, "Te": 15.9, "O": 13.8}}, "structure": {"cell": {"a": 4.706, "b": 13.691, "c": 5.848, "beta": 92.78}, "sites": [["Mo", "4e", 0.0199, 0.1091, 0.1648], ["Te", "4e", 0.4867, 0.0978, 0.6967], ["O", "4e", 0.1421, 0.6327, 0.0816], ["O", "4e", 0.2062, 0.0362, 0.8786], ["O", "4e", 0.2406, 0.2062, 0.1406], ["O", "4e", 0.2683, 0.645, 0.5559], ["O", "4e", 0.3115, 0.0225, 0.3343]], "relaxed_in": "r²SCAN+rVV10", "starting_structure": "a calculated one from the Open Quantum Materials Database"}, "ground_state": {"method": "r²SCAN+rVV10", "program": "our DFT code", "energy_above_hull_meV_per_atom": 16, "magnetic_order": "none"}, "run_times": {"this_property": ["Our DFT code, r²SCAN+rVV10 single point with Bader charges (28 atoms, 100 k-points): 21 s on 16 vCPUs (AMD EPYC)."]}}